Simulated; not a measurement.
{"property": "core-level binding energies and their shifts (XPS)", "surface": "bare C54-TiSi₂(001)", "species": "Sn(NMe2)4 (tetrakis(dimethylamido)tin), after a reaction on the surface. It is split into C2H6NSn (bonded to the surface's Si and Ti), 2 × C2H6N (bonded to the surface's Ti) and C2H6N (bonded to the surface's Si). Within the adsorbate 3 Sn–N bonds opened. Within the slab 3 Si–Ti and 1 Si–Si bonds opened and 1 Si–Ti and 1 Si–Si bonds formed.", "structure_from": "r²SCAN+rVV10 in our DFT code relaxed it, after a search with a learned potential. That search was for the whole adsorbate and met this product on the way, so other products may lie lower, and the barrier to it wasn't calculated. In that functional it lies at -4.84 eV from the clean slab and the free adsorbate.", "series": ["Core levels of the products of the adsorption of the compounds M(NMe2)4 on bare C54-TiSi₂(001), changing the central atom M", "Core levels of the products of the adsorption of Sn(NMe2)4 on bare silicides and aluminides, changing the compound"], "slab": "The slab was cut from the bulk crystal, with 4 atomic layers. The lowest 2 are held at the bulk's places. Here its cell has 32 Ti, 64 Si, Sn, 8 C, 4 N and 24 H in all, on 1.57 nm², which makes 0.64 of the added species per nm². This four-layer slab takes a slight (2×1) distortion, which is calculated and not a measured one. The clean face is metastable, as a rearranged form of a slab of 96 atoms lies about 1.1 eV lower in r²SCAN+rVV10.", "definition": "A binding energy is the energy that takes one electron out of that atom's core shell, with the other electrons relaxed and the nuclei held, as in the main line of an X-ray photoelectron spectrum (XPS). It counts from the Fermi level. For a shift from a gas, the clean face's work function is added. A shift is this line less the other, so that a positive one is a higher binding energy. Its initial-state part is the change in the depth of the shell's Kohn–Sham level without a hole, and its final-state part is the rest, which is negative where the hole is better screened. Satellites, multiplets and vibrations are left out.", "method": "Plane-wave PAW DFT in VASP 6.6.1, in r²SCAN, RPBE and PBEsol, all on that one structure, with a cutoff of 450 eV, real-space projectors, Gaussian smearing of 0.15 eV, a Γ-centred 3×3 mesh, and the Coulomb kernel cut off across the vacuum. The PAW files are Ti_sv, Si_GW, Sn_d, C, N_GW and H. Each energy is the difference of two self-consistent total energies, with and without the hole (ΔSCF). The hole is spherical and has no spin, and the rest of the core is frozen. The runs have no spin. The electron goes to the Fermi level. Our own classical correction, for a charge and its mirror image with the calculated dipole, takes out the repulsion of the hole's periodic images. Charges are Bader's, from critic2, and count the hole's own. They're only a rough guide to a shift, since a hole makes its atom's basin swell, and the border between two atoms of one element moves easily. So a species' gain of Bader electrons overstates what the hole draws from the slab, most of all where its atom is bonded to the surface. A bond here is a distance within about 0.4 Å of the sum of two covalent radii.", "scale": "The calculation gives only differences, so each functional is made to match one measured line of each element, which no shift depends on: Sn 3d5/2 at 484.9 eV from the Fermi level in white tin (as given by the X-Ray Data Booklet); N 1s at 405.52 eV in NH3 gas (as given by Jana and Herbert, 2023); C 1s at 290.84 eV in CH4 gas (as given by Wang and Chong, 2025); Ti 2p3/2 at 453.8 eV from the Fermi level in titanium (as given by the X-Ray Data Booklet); Si 2p3/2 at 107.1 eV in SiH4 gas (our estimate from the 107.3 eV that Ozaki et al., 2016 give for Si 2p, which we take for the doublet's centre).", "known_errors": "Our lab check was on faces of metals, clean and with atoms or small molecules. r²SCAN missed 19 measured shifts of the substrate's own top atoms by 0.07 eV on average, or 20% of their mean size (RPBE by 0.06 eV and PBEsol by 0.06 eV), and by 0.1 at most, and had the right sign in 15 of the 15 of 0.2 eV or more. It missed 34 binding energies by 0.20 eV on average, or 0.05% (RPBE by 0.26 eV and PBEsol by 0.27 eV), and by 0.7 at most. In a change of those from one species or surface to another it missed by 0.29 eV, or 23% of the changes' mean size. That met our own marks. It had no case like this one, with such a species on this sort of substrate, so these values' errors may be larger. The scale of Sn and Ti is set in a metallic crystal, and carries over to other materials less well. On such scales r²SCAN's binding energies of gases were off from measurements by -0.1 to +0.1 eV for Sn, -1.2 to -0.3 eV for Ti, -1.1 to -0.3 eV for Cr, +0.3 to +0.4 eV for Fe and +0.2 to +0.9 eV for Co (at most 0.3%), and no other element was tested. A distance between such a line and another element's has that error too, and shifts between like compounds should be surer. On the molecules by which we chose the PAW files, r²SCAN's shifts differed on average from those of all-electron PySCF, whose whole core relaxes, by 0.03 eV for Sn (1%; 5 molecules; 0.17 eV in the final-state part alone), 0.04 eV for N (1%; 8 molecules; 0.02 eV in the final-state part alone), 0.05 eV for C (1%; 10 molecules; 0.03 eV in the final-state part alone), 0.09 eV for Ti (3%; 3 molecules; 0.10 eV in the final-state part alone) and 0.18 eV for Si (7%; 6 molecules; 0.11 eV in the final-state part alone). In tests on Al, Cu or Ru, a line moved by 0.02 eV on average and 0.07 at most with the holes twice as far apart, at the same coverage (6 holes, in PBEsol); by 0.01 eV on average and 0.02 at most with a finer k-mesh (6 holes, in PBEsol); by 0.04 eV on average and 0.14 at most with a cutoff of 600 eV and exact projectors (6 holes, in r²SCAN). At the top of a tall species the holes' distance moved one by 0.11 eV. No thicker slab of a metal was tested. No shift of a surface species from a free molecule was checked against measurements, and such a one also has the error of the face's vacuum level. The lines are for this coverage, and include the field of the species in the other cells. In three PBEsol tests outside metals, a quarter of the coverage moved a line by 0.14 to 0.37 eV, or 14 to 27% of the species' change to the vacuum level. A line also depends on its structure: bonds 0.02 Å shorter moved one molecule's Hf 4f by 0.22 eV.", "substrate": {"about": "Its own lines are of a hole in a supercell of 108 atoms of the bulk crystal, at the slab's calculated lattice. The scales' crystals have lattices of their own, so even a pure metal's line can differ a little from the one that sets its scale.", "binding_energy_eV": {"Ti 2p3/2": {"r²SCAN": 453.35, "RPBE": 453.39, "PBEsol": 453.36}, "Si 2p3/2": {"r²SCAN": 98.97, "RPBE": 99.08, "PBEsol": 99.16}}, "clean_face's_work_function_eV": {"r²SCAN": 3.76, "RPBE": 3.66, "PBEsol": 3.84}, "work_function_with_the_species_in_r²SCAN_eV": 3.29}, "lines": [{"line": "Sn 3d5/2", "atom": "Sn1", "which_is": "Sn in C2H6NSn, bonded to N, and to Si of the surface", "atoms_like_it_with_itself": 1, "bond_lengths_ang": {"N": [2.14], "surface Si": [2.74]}, "height_over_the_clean_face's_outermost_heavy_atom_ang": 2.4, "binding_energy_eV": {"r²SCAN": 485.5, "RPBE": 485.42, "PBEsol": 485.4}, "shifts": [{"from": "free Sn(NMe2)4's Sn bonded to 4 N", "eV": {"r²SCAN": -2.22, "RPBE": -2.24, "PBEsol": -2.09}, "initial-state_part_in_r²SCAN_eV": 0.1, "final-state_part_in_r²SCAN_eV": -2.32}], "in_r²SCAN": {"bader_charge_without_and_with_the_hole_e": [0.85, 0.84], "species'_gain_of_bader_electrons_with_the_hole": 0.94, "correction_for_the_hole's_images_already_included_eV": -0.01}}, {"line": "N 1s", "atom": "N2", "which_is": "N in C2H6N, bonded to 2 C, and to Ti of the surface", "atoms_like_it_with_itself": 2, "bond_lengths_ang": {"C": [1.46, 1.46], "surface Ti": [2.01]}, "height_over_the_clean_face's_outermost_heavy_atom_ang": 2.2, "binding_energy_eV": {"r²SCAN": 397.86, "RPBE": 397.88, "PBEsol": 398.05}, "shifts": [{"from": "free Sn(NMe2)4's N bonded to 2 C and Sn", "eV": {"r²SCAN": -1.76, "RPBE": -1.78, "PBEsol": -1.65}, "initial-state_part_in_r²SCAN_eV": 0.65, "final-state_part_in_r²SCAN_eV": -2.41}], "in_r²SCAN": {"bader_charge_without_and_with_the_hole_e": [-1.26, -1.2], "species'_gain_of_bader_electrons_with_the_hole": 0.61, "correction_for_the_hole's_images_already_included_eV": -0.01}}, {"line": "C 1s", "atom": "C3", "which_is": "C in C2H6NSn, bonded to 3 H and N, and to Ti of the surface", "atoms_like_it_with_itself": 1, "bond_lengths_ang": {"H": [1.1, 1.12, 1.13], "N": [1.42], "surface Ti": [2.61]}, "height_over_the_clean_face's_outermost_heavy_atom_ang": 2.5, "binding_energy_eV": {"r²SCAN": 285.8, "RPBE": 285.72, "PBEsol": 285.73}, "shifts": [{"from": "free Sn(NMe2)4's C bonded to 3 H and N", "eV": {"r²SCAN": -1.41, "RPBE": -1.51, "PBEsol": -1.37}, "initial-state_part_in_r²SCAN_eV": 1.19, "final-state_part_in_r²SCAN_eV": -2.6}], "in_r²SCAN": {"bader_charge_without_and_with_the_hole_e": [0.43, -0.75], "species'_gain_of_bader_electrons_with_the_hole": 0.57, "correction_for_the_hole's_images_already_included_eV": -0.01}}, {"line": "N 1s", "atom": "N4", "which_is": "N in C2H6N, bonded to 2 C, and to Si of the surface", "atoms_like_it_with_itself": 1, "bond_lengths_ang": {"C": [1.44, 1.45], "surface Si": [1.74]}, "height_over_the_clean_face's_outermost_heavy_atom_ang": 2.7, "binding_energy_eV": {"r²SCAN": 398.51, "RPBE": 398.51, "PBEsol": 398.64}, "shifts": [{"from": "free Sn(NMe2)4's N bonded to 2 C and Sn", "eV": {"r²SCAN": -1.11, "RPBE": -1.15, "PBEsol": -1.06}, "initial-state_part_in_r²SCAN_eV": 0.66, "final-state_part_in_r²SCAN_eV": -1.77}], "in_r²SCAN": {"bader_charge_without_and_with_the_hole_e": [-1.56, -1.35], "species'_gain_of_bader_electrons_with_the_hole": 0.48, "correction_for_the_hole's_images_already_included_eV": -0.02}}, {"line": "N 1s", "atom": "N5", "which_is": "N in C2H6NSn, bonded to 2 C and Sn", "atoms_like_it_with_itself": 1, "bond_lengths_ang": {"C": [1.42, 1.45], "Sn": [2.14]}, "height_over_the_clean_face's_outermost_heavy_atom_ang": 3.2, "binding_energy_eV": {"r²SCAN": 397.8, "RPBE": 397.77, "PBEsol": 397.95}, "shifts": [{"from": "free Sn(NMe2)4's N bonded to 2 C and Sn", "eV": {"r²SCAN": -1.82, "RPBE": -1.89, "PBEsol": -1.75}, "initial-state_part_in_r²SCAN_eV": 0.23, "final-state_part_in_r²SCAN_eV": -2.05}], "in_r²SCAN": {"bader_charge_without_and_with_the_hole_e": [-1.26, -1.18], "species'_gain_of_bader_electrons_with_the_hole": 0.62, "correction_for_the_hole's_images_already_included_eV": -0.03}}, {"line": "C 1s", "atom": "C6", "which_is": "C in C2H6N, bonded to 3 H and N", "atoms_like_it_with_itself": 6, "bond_lengths_ang": {"H": [1.09, 1.1, 1.1], "N": [1.46]}, "height_over_the_clean_face's_outermost_heavy_atom_ang": 2.9, "binding_energy_eV": {"r²SCAN": 285.49, "RPBE": 285.46, "PBEsol": 285.44}, "shifts": [{"from": "free Sn(NMe2)4's C bonded to 3 H and N", "eV": {"r²SCAN": -1.71, "RPBE": -1.76, "PBEsol": -1.66}, "initial-state_part_in_r²SCAN_eV": 0.41, "final-state_part_in_r²SCAN_eV": -2.12}], "in_r²SCAN": {"bader_charge_without_and_with_the_hole_e": [0.36, -0.78], "species'_gain_of_bader_electrons_with_the_hole": 0.53, "range_of_the_like_atoms'_initial-state_shifts_from_this_one_eV": [-0.05, 0.55], "correction_for_the_hole's_images_already_included_eV": -0.02}}, {"line": "C 1s", "atom": "C7", "which_is": "C in C2H6NSn, bonded to 3 H and N", "atoms_like_it_with_itself": 1, "bond_lengths_ang": {"H": [1.09, 1.1, 1.1], "N": [1.45]}, "height_over_the_clean_face's_outermost_heavy_atom_ang": 4.6, "doubt": "With a hole in every cell the work function is under 2 eV, so the species probably draws too many electrons. In one such test, putting the holes twice as far apart cut those by 30%, and the line by 0.11 eV. The hole draws much of an electron from the slab, although it lies over 4 Å above the surface. That state may be weak in a spectrum, whose main line would then lie higher.", "binding_energy_eV": {"r²SCAN": 286.01, "RPBE": 285.99, "PBEsol": 285.98}, "shifts": [{"from": "free Sn(NMe2)4's C bonded to 3 H and N", "eV": {"r²SCAN": -1.19, "RPBE": -1.24, "PBEsol": -1.12}, "initial-state_part_in_r²SCAN_eV": 0.47, "final-state_part_in_r²SCAN_eV": -1.66}], "in_r²SCAN": {"bader_charge_without_and_with_the_hole_e": [0.4, -0.73], "species'_gain_of_bader_electrons_with_the_hole": 0.63, "correction_for_the_hole's_images_already_included_eV": -0.1}}, {"line": "Ti 2p3/2", "atom": "Ti8", "which_is": "surface Ti bonded to 2 H and 8 Si, and to C of the species", "atoms_like_it_with_itself": 1, "bond_lengths_ang": {"H": [2.13, 2.2], "Si": "2.58 to 2.86", "species C": [2.61]}, "height_over_the_clean_face's_outermost_heavy_atom_ang": 0.0, "binding_energy_eV": {"r²SCAN": 453.86, "RPBE": 453.85, "PBEsol": 453.83}, "shifts": [{"from": "the substrate's own line", "eV": {"r²SCAN": 0.5, "RPBE": 0.46, "PBEsol": 0.47}, "initial-state_part_in_r²SCAN_eV": 0.86, "final-state_part_in_r²SCAN_eV": -0.36}], "in_r²SCAN": {"bader_charge_without_and_with_the_hole_e": [1.25, 0.85], "correction_for_the_hole's_images_already_included_eV": 0.0}}, {"line": "Si 2p3/2", "atom": "Si9", "which_is": "surface Si bonded to 2 Si and 4 Ti, and to Sn of the species", "atoms_like_it_with_itself": 1, "bond_lengths_ang": {"Si": [2.4, 2.56], "Ti": [2.57, 2.72, 2.74, 2.92], "species Sn": [2.74]}, "height_over_the_clean_face's_outermost_heavy_atom_ang": -0.1, "binding_energy_eV": {"r²SCAN": 99.02, "RPBE": 99.13, "PBEsol": 99.26}, "shifts": [{"from": "the substrate's own line", "eV": {"r²SCAN": 0.05, "RPBE": 0.05, "PBEsol": 0.1}, "initial-state_part_in_r²SCAN_eV": 0.13, "final-state_part_in_r²SCAN_eV": -0.08}], "in_r²SCAN": {"bader_charge_without_and_with_the_hole_e": [-0.72, -1.25], "correction_for_the_hole's_images_already_included_eV": 0.0}}, {"line": "Ti 2p3/2", "atom": "Ti10", "which_is": "surface Ti bonded to 7 Si, and to N of the species", "atoms_like_it_with_itself": 2, "bond_lengths_ang": {"Si": "2.67 to 2.85", "species N": [2.01]}, "height_over_the_clean_face's_outermost_heavy_atom_ang": 0.2, "binding_energy_eV": {"r²SCAN": 454.17, "RPBE": 454.14, "PBEsol": 454.11}, "shifts": [{"from": "the substrate's own line", "eV": {"r²SCAN": 0.82, "RPBE": 0.75, "PBEsol": 0.75}, "initial-state_part_in_r²SCAN_eV": 1.1, "final-state_part_in_r²SCAN_eV": -0.28}], "in_r²SCAN": {"bader_charge_without_and_with_the_hole_e": [1.42, 1.01], "range_of_the_like_atoms'_initial-state_shifts_from_this_one_eV": [0.0, 0.07], "correction_for_the_hole's_images_already_included_eV": 0.0}}, {"line": "Si 2p3/2", "atom": "Si11", "which_is": "surface Si bonded to 2 Si and 2 Ti, and to N of the species", "atoms_like_it_with_itself": 1, "bond_lengths_ang": {"Si": [2.36, 2.45], "Ti": [2.63, 2.8], "species N": [1.74]}, "height_over_the_clean_face's_outermost_heavy_atom_ang": 1.1, "binding_energy_eV": {"r²SCAN": 99.32, "RPBE": 99.4, "PBEsol": 99.5}, "shifts": [{"from": "the substrate's own line", "eV": {"r²SCAN": 0.35, "RPBE": 0.32, "PBEsol": 0.35}, "initial-state_part_in_r²SCAN_eV": 0.19, "final-state_part_in_r²SCAN_eV": 0.16}], "in_r²SCAN": {"bader_charge_without_and_with_the_hole_e": [0.5, -0.23], "correction_for_the_hole's_images_already_included_eV": 0.0}}], "agreement_of_the_functionals": {"shifts_whose_sign_they_agree_on": 10, "shifts_whose_sign_they_disagree_on": 0, "other_shifts_within_0.1_eV_of_zero_in_one_or_more": 1, "their_mean_span": "0.10 eV, or 8% of the shifts' mean size"}, "clean_face's_top_atoms'_binding_energies_in_r²SCAN_eV": ["Si bonded to 2 Si and 4 Ti, 0.1 Å deep: 99.04", "Ti bonded to 8 Si, 0.1 Å deep: 453.74", "Ti bonded to 10 Si, 2.2 Å deep: 453.35", "Ti bonded to 10 Si, 2.1 Å deep: 453.68", "Si bonded to 2 Si and 5 Ti, 2.2 Å deep: 99.11"], "structure": {"about": "In Å, with z along the outward normal. The atoms with lines are numbered, and the rest of the species and the slab's nearest atoms follow.", "cell_ang": [[12.547, 0.0, 0.0], [-1.763, 12.492, 0.0], [0.0, 0.0, 22.0]], "atoms": ["Sn1 0.00 0.00 0.00", "N2 1.88 -1.94 -0.23", "C3 2.04 2.53 0.12", "N4 -3.95 -1.88 0.31", "N5 1.42 1.42 0.75", "C6 3.03 -1.45 0.53", "C7 1.75 1.33 2.15", "Ti8 2.55 2.89 -2.41", "Si9 0.88 0.71 -2.49", "Ti10 1.84 -1.83 -2.24", "Si11 -4.42 -1.41 -1.30", "C -3.04 1.42 0.53", "N -1.91 1.98 -0.20", "C -1.37 3.06 0.60", "H -3.81 2.19 0.70", "H -2.73 1.03 1.51", "H -3.50 0.60 -0.02", "H -1.06 2.71 1.59", "H -2.13 3.84 0.75", "H -0.51 3.53 0.12", "C 1.25 -3.00 0.56", "H 0.31 -3.32 0.10", "H 1.02 -2.65 1.58", "H 1.90 -3.87 0.64", "H 3.82 -2.22 0.58", "H 3.45 -0.56 0.07", "H 2.74 -1.20 1.56", "C -4.74 -1.58 1.48", "C -3.03 -2.98 0.45", "H -5.40 -2.41 1.77", "H -4.08 -1.36 2.34", "H -5.36 -0.70 1.29", "H -3.50 -3.97 0.33", "H -2.53 -2.96 1.43", "H -2.20 -2.88 -0.29", "H 1.36 2.98 -0.65", "H 3.04 2.31 -0.35", "H 2.23 3.36 0.82", "H 1.20 0.50 2.62", "H 1.49 2.25 2.70", "H 2.82 1.14 2.32", "Ti -1.87 1.60 -2.16", "Si -5.63 -3.09 -2.42", "Ti -2.92 -3.47 -2.46", "Si 1.15 -0.56 -4.52", "Si -2.43 -0.95 -2.65", "Si 3.43 0.45 -2.55", "Ti 0.31 2.12 -4.56", "Si -0.21 3.60 -2.58", "Si 2.06 4.21 -4.58", "Si 3.02 1.60 -4.62", "Ti -6.47 -0.23 -2.46", "Si 2.10 -3.12 -4.56", "Si 4.43 -2.52 -2.52", "Si 2.52 -4.43 -2.49", "Si -0.05 -3.95 -2.52", "Si 1.63 5.45 -2.47", "Si 4.27 5.01 -2.50", "Si 5.26 2.31 -2.50", "Si -4.72 1.96 -2.51", "Si -1.40 0.09 -4.58", "Ti 3.91 -1.05 -4.56", "Si -2.88 4.10 -2.43", "Ti 4.78 3.67 -4.61", "Si -4.68 -5.51 -2.47"]}, "run_times": ["the ground state of a slab in VASP, in PBEsol and then RPBE and then r²SCAN (133 atoms): 3,807 s on 16 vCPUs (AMD EPYC).", "a core hole of a slab in VASP, in PBEsol and then RPBE and then r²SCAN, 11 runs (133 atoms): 2,869 to 6,047 s each on 16 vCPUs (AMD EPYC, Intel Xeon)."]}